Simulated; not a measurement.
{"formula": "Cs3RbPu2Br9", "space_group": "C2/m", "property": "Bader charges", "method": {"name": "r²SCAN+U (U = 1 eV on Pu), with Bader's analysis of the density", "program": "our DFT code", "known_error": "In our tests on over 100 crystals, our DFT code's and VASP's mean charges of an element differed by 0.01 e in the median, and by about 0.3 e at most, in perchlorates, where our DFT code's match a calculation with all the electrons."}, "notes": ["A Bader charge is not an oxidation state: in a salt it's usually smaller, and in an alloy it also counts how the atoms share the space.", "Our own script averages the atoms' charges, and gives any maximum of the density on a bond between two like atoms of a non-metal or metalloid to those atoms.", "Electrons between the atoms, as in an electride, count as an atom's unless the density has a maximum there.", "The values leave out spin–orbit coupling.", "The remaining notes are on the crystal's structure and ground state.", "In our tests, r²SCAN+U put plutonium's dihalides, Pu₂Cl₅ and Pu₂Br₅ 40 to 110 meV per atom below mixtures of the metal and the trihalide. That is doubtful, since a study of the phase diagram of Pu and PuCl₃ found no lower chloride (Los Alamos report LADC-5728).", "The ground state's moments on plutonium are the spins alone, without the orbital moments that spin–orbit coupling brings. The real moments on plutonium, and their order, may be quite different, and in many such metals they vanish.", "An order of f orbitals can distort a crystal far more here than it really does.", "r²SCAN+U can choose the wrong magnetic order, or give one to a crystal that really has none."], "caution": "The crystal's structure or ground state is in some doubt; see the notes after the results.", "structure": {"cell": {"a": 14.226, "b": 8.256, "c": 11.494, "beta": 90.49}, "sites": [["Cs", "2a", 0, 0, 0], ["Cs", "4i", 0.33, 0, 0.7368], ["Rb", "2c", 0, 0, 0.5], ["Pu", "4i", 0.3347, 0, 0.1616], ["Br", "2b", 0, 0.5, 0], ["Br", "4e", 0.25, 0.25, 0], ["Br", "4i", 0.1675, 0, 0.2964], ["Br", "8j", 0.0764, 0.2396, 0.7158]], "relaxed_in": "r²SCAN+U (U = 1 eV on Pu)", "starting_structure": "a calculated one from the Alexandria database"}, "values": {"mean_charges_e": {"Cs": 0.89, "Rb": 0.86, "Pu": 1.73, "Br": -0.78}, "mean_basin_volumes_Å3": {"Cs": 42.9, "Rb": 28.4, "Pu": 22.9, "Br": 44.0}}, "ground_state": {"method": "r²SCAN+U", "program": "our DFT code", "energy_above_hull_meV_per_atom": 15, "magnetic_order": "ferromagnetic", "kind_of_order_is_decided_in_this_method": false}, "notes_on_the_results": {"notes": ["The basins leave out 11% of the cell, where the density is under 0.001 electrons per bohr³.", "The remaining notes are on the crystal's structure and ground state.", "The crystal's relaxation began in space group P-3m1 with 15 atoms in the primitive cell, and didn't keep that symmetry.", "The lowest calculated mixture of competing phases rests on the fitted energy of Pu, with which that metal's compounds can be off by 1 eV for each of its atoms. Alloys and other metal-rich compounds of Pu are left out in r²SCAN+U, and one of them might lower the mixture.", "The magnetic order is undecided, since the lowest states are too close to rank with confidence.", "The ground state's Fermi level lies about 0.2 eV above a gap of about 0.9 eV, with 1 electron between them for every 15 atoms, and about 0.1 eV below a gap of about 0.6 eV, with 1 hole between them for every 15 atoms.", "The crystal comes out as a metal with its U, which suits insulators: a U favours moments, and an order of charges or orbitals that would open a gap can be missed."]}, "run_times": {"this_property": ["Our DFT code, r²SCAN+U single point with Bader charges (15 atoms, 144 k-points, spin-polarised): 2.2 min on 16 vCPUs (Intel Xeon)."]}}